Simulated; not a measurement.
{"formula": "PbAcPuO6", "space_group": "P-31c", "property": "relaxed structure and formation energy", "method": {"name": "r²SCAN+U (U = 1 eV on Pu)", "program": "dft", "known_error": "On 18 oxides and halides of Np and Pu in our tests, each left out of the fit of its elements' energies, it missed measured formation enthalpies by 0.04 eV per atom on average, but, partly against estimated enthalpies, it put some halides 0.05 to 0.27 too low."}, "notes": ["A learned potential took the relaxation's first steps, and DFT finished it. No distortion of lower symmetry was looked for, except any that an order of spins or orbitals brings, so the crystal may be unstable against one.", "The values with spin–orbit coupling rest on a further run, with no atom moved and the spins started along c. All the others leave it out. Without spin–orbit coupling, the formation energy of a compound of Pb or Bi is probably too low.", "The hull is built from a list of measured and predicted phases of these elements, in the same method. Most of those were relaxed by a learned potential and then loosely by DFT, which in a few left the potential's cell as it was.", "The energies of the metals with a U, and of O₂, F₂ and Cl₂, each have a shift that is fitted to measured formation enthalpies.", "The density takes Pu's mass number as 244.", "The formation energy is relative to fcc Pb, fcc Ac, Pu's fitted energy and O₂'s fitted energy.", "Our list of phases has no other structure of this formula, so none was compared.", "The moments on plutonium are the spins alone, without the orbital moment, which opposes the spin and is usually as large or larger. The real moments on plutonium, and their order, may be quite different, or they may vanish.", "Actinium and plutonium have no stable isotopes, so this crystal is radioactive.", "Its gap is called direct or indirect in the zone of the magnetic cell, which is twice as large as the crystal's primitive cell and folds its bands.", "The formation energy isn't corrected for spin–orbit coupling.", "In our tests on NpO₂ and PuO₂, the gap in r²SCAN+U was 0.9 to 1.4 eV too narrow (against the measured gaps in McCleskey et al., J. Appl. Phys. 113, 013515, 2013).", "With spin–orbit coupling a gap in r²SCAN+U is usually too narrow, so it needn't be nearer the real one than the gap without.", "r²SCAN+U can choose the wrong magnetic order, or give one to a crystal that really has none."], "caution": "Some of these results are doubtful; see the notes after them.", "structure": {"cell": {"a": 6.228, "c": 8.956}, "sites": [["Pb", "2b", 0, 0, 0], ["Ac", "2c", "1/3", "2/3", 0.25], ["Pu", "2d", "2/3", "1/3", 0.25], ["O", "12i", 0.0603, 0.3943, 0.6309]], "relaxed_in": "r²SCAN+U (U = 1 eV on Pu)", "before_relaxation": {"source": "a calculated one from the Alexandria database", "space_group": "P-31c", "cell": {"a": 6.227, "c": 9.38}, "sites": [["Pb", "2b", 0, 0, 0], ["Ac", "2c", "1/3", "2/3", 0.25], ["Pu", "2d", "2/3", "1/3", 0.25], ["O", "12i", 0.0573, 0.3928, 0.6351]]}}, "values": {"formation_energy_eV_per_atom": -2.453, "energy_above_hull_meV_per_atom": 220, "band_gap_eV": 1.68, "gap_is_direct": true, "least_direct_gap_eV": 1.68, "density_g_per_cm3": 8.55, "volume_Å3_per_atom": 16.71, "magnetic_order": "antiferromagnetic", "kind_of_order_is_decided_in_this_method": true, "net_moment_μB_per_formula_unit": 0.0, "band_gap_with_spin_orbit_eV": 1.44, "dimensions_of_bonding": 3, "is_polar": false, "nearest_neighbours_Å": {"Pu–O": 2.01, "Ac–O": 2.52, "Pb–O": 2.57}, "neighbours": {"Pb": "6 O at 2.57 Å [PbO₆ octahedron, angles 79 to 101°]", "Ac": "6 O at 2.52 Å", "Pu": "6 O at 2.01 Å [PuO₆ octahedron, angles 85 to 94°]", "O": "1 Pu at 2.01 Å, 1 Ac at 2.52 Å and 1 Pb at 2.57 Å"}, "shortest_distances_of_other_pairs_Å": {"Ac–Pu": 3.6}, "lowest_mixture_of_other_formulas": [{"formula": "Pb2Ac2O7", "space_group": "Fd-3m", "share_of_atoms": 0.611, "formation_energy_eV_per_atom": -2.403, "structure_is_by_analogy": true}, {"formula": "PuO2", "space_group": "Fm-3m", "share_of_atoms": 0.333, "formation_energy_eV_per_atom": -3.613, "structure_is_from": "the Materials Project"}, {"formula": "O2", "share_of_atoms": 0.056}], "energy_above_that_mixture_meV_per_atom": 220}, "notes_on_the_results": {"notes": ["Through its 6 O, Pb shares corners with 6 Ac and 6 Pu. Through its 6 O, Ac shares edges with 3 Pu, and corners with 6 Pb. Through its 6 O, Pu shares edges with 3 Ac, and corners with 6 Pb.", "Occupations of the f shells' natural orbitals, out of 1 for each spin, with U = 1 eV on Pu: Pu, majority 0.99, 0.52, 0.51 × 2, 0.23, 0.22 × 2 and minority 0.37, 0.35 × 2, 0.20, 0.19 × 2, 0.01. These 5f orbitals are found without spin–orbit coupling, which would mix them, so the real states are combinations of them.", "The electrons with a U may settle in several states, and this is the lowest that a search found in this cell.", "Its band edges weren't searched for again with spin–orbit coupling, so its gap with that may be too wide."]}, "run_times": {"relaxation_and_ground_state": ["The learned potential PET-OMat, first guess at the structure, which DFT may not use (18 atoms): 11 s on 4 vCPUs (AMD EPYC).", "r²SCAN+U single point, 6 runs (18 atoms): from 8 s (48 k-points, light settings) to 23 s (48 k-points, spin-polarised, light settings) on 4 vCPUs (AMD EPYC), summing to 1.8 min.", "r²SCAN+U single point, 7 runs (spin-polarised): from 15 s (36 atoms, 12 k-points, light settings) to 3.3 min (36 atoms, 32 k-points, light settings) on 16 vCPUs, summing to 7.8 min.", "r²SCAN+U search for the lowest filling of the orbitals, 2 runs (spin-polarised, light settings): 24 s (36 atoms, 4 k-points) and 77 s (18 atoms, 12 k-points) on 4 vCPUs (AMD EPYC).", "r²SCAN+U relaxation, 3 runs (spin-polarised): from 64 s (18 atoms, 180 k-points, 2 steps) to 10 min (36 atoms, 90 k-points, 2 steps) on 16 vCPUs (Intel Xeon), summing to 13 min.", "r²SCAN+U single point with band energies, 3 runs (36 atoms, spin-polarised): from 30 s (12 k-points, bands at 13 k-points) to 6.3 min (90 k-points, bands at 20 k-points) on 16 vCPUs, summing to 9.0 min.", "r²SCAN+U+SOC single point with band energies (36 atoms, 12 k-points, bands at 13 k-points): 6.0 min on 16 vCPUs (AMD EPYC).", "Together these used 9.7 vCPU-hours."]}}